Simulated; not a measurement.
{"formula": "BaAu2Ga2Sn", "space_group": "P-3m1", "property": "Mössbauer parameters", "of": {"nucleus": "197Au"}, "method": {"name": "r²SCAN", "program": "dft", "known_error": "Those of linear gold(I) were 11 to 38% too small, and those of square-planar gold(III) up to 1.9 mm/s off, most of all where the measured one is near zero."}, "notes": ["Spin–orbit coupling is left out, which can move the gradients at and beside Au and Sn. In our tests it moved some heavy elements' by next to nothing, and Bi's in Bi₂Se₃ by over half.", "The line was fitted to shifts from −1.47 to +2.45 mm/s, so one outside that range may be further off."], "structure": {"cell": {"a": 4.526, "c": 8.094}, "sites": [["Ba", "1a", 0, 0, 0], ["Au", "2d", "1/3", "2/3", 0.318], ["Ga", "2d", "1/3", "2/3", 0.7294], ["Sn", "1b", 0, 0, 0.5]], "relaxed_in": "r²SCAN", "starting_structure": "a calculated one from the Alexandria database"}, "values": {"sites": {"Au": {"isomer_shift_mm_per_s": null, "quadrupole_splitting_mm_per_s": 1.33, "Vzz_1e21_V_per_m2": 12.6, "asymmetry": 0, "Vzz_axis": "along c"}}}, "ground_state": {"method": "r²SCAN", "program": "dft", "energy_above_hull_meV_per_atom": 120, "magnetic_order": "none"}, "notes_on_the_results": {"notes": ["The parameters are for atoms at rest. Velocities are for the γ ray of 77.3 keV. The splitting has the sign of eQVzz, for the ground level's tabulated quadrupole moment Q of +547 mb (Stone, IAEA, INDC(NDS)-0833, 2021).", "At Au the isomer shift comes out as +4.24 mm/s.", "At Au, a coarser mesh of k-points changes the quadrupole splitting by 0.08 mm/s.", "By Löwdin's projections in the DFT code, Au's d orbitals hold 9.60 electrons, and dxy + dx²−y² − (dxz + dyz)/2 − dz² is −0.07, with z along the axis of Vzz. These counts move charge from anions to cations, so they compare only between sites with like neighbours, and to about 0.03 electron. A positive imbalance makes Vzz more positive, but uneven p orbitals, which aren't counted, often outweigh it.", "The isomer shift is against a source in Pt, from the density at the nucleus by a straight line that is fitted to the measured shifts of 12 sites. It misses those by nearly a fifth of their range, so the shift isn't given as a value."]}, "run_times": {"this_property": ["r²SCAN single point with electric field gradients (6 atoms, 3,240 k-points): 79 s on 4 vCPUs (Intel Xeon).", "r²SCAN single point with electric field gradients on a coarser k-mesh as a check (6 atoms, 1,536 k-points): 44 s on 4 vCPUs (Intel Xeon).", "r²SCAN single point (6 atoms, 726 k-points): 36 s on 4 vCPUs (Intel Xeon).", "Together these used 11 vCPU-minutes."]}}